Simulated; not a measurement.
{"film": "amorphous InGaZnO₄ of low density (4.75 g/cm³)", "defect": "an oxygen vacancy", "method": "Plane-wave PAW DFT in VASP 6.6.1, with the potentials In_d, Ga_d_GW, Zn, O and H, at 450 eV, in a periodic amorphous cell of about 72 metal atoms, made self-consistent at the one k-point (¼, ¼, ¼). Each run begins with a rough one in PBEsol, which in a charged cell gives a BRMIX warning, as it starts from neutral atoms. Every run is a single point at a structure that r²SCAN relaxed in our DFT code, in a cell that a learned potential had quenched. A defect's structure is a minimum from a search about one site. It needn't be the lowest there, nor its charge the stable one. The cell has one defect for about 100 O, and a uniform background cancels any charge. Its O are matched to the perfect film's by the least movement, which also names any vacant site, and a distance from the defect is from the nearest of that site and its H. The O K edge is the absorption of X-rays by one O's 1s electron, in the dipole approximation, as the mean of three polarisations. The cell is made self-consistent, without spin, with a whole 1s electron or half of one taken from that O and from the cell, in the meta-GGA r²SCAN or LAK. With that density held, the empty levels are found at four special k-points. A line's energy is its level, plus the cost in total energy of the whole hole in the same functional, plus one constant for each method, which puts crystalline ZnO's highest peak at 537.6 eV, the median of seven published spectra, which span 1.1 eV. Lines are Gaussians, 1 eV wide at half height, and there are no vibrations or excitations of a second electron. Everything is for 528 to 548 eV. The edge is where the cross-section first reaches 0.25 Mb, the mean energy is weighted by it, and a peak is a maximum that stands out by 3% of the highest. An initial-state shift is the depth of r²SCAN's 1s level with no hole, less the mean in the perfect cell. For that, the levels of the half of the atoms that lie furthest from the defect are aligned with the perfect cell's. The O is the hydroxyl's, or at a vacancy the one within 4 Å whose level the vacancy changes most, up or down. It's compared with the O at the same site of the perfect film. A film's spectrum would be the mean over all its O. The initial-state shifts aren't corrected for the charged defect's periodic images or background. In, Ga and Zn count as bonded to O within 2.65, 2.35 and 2.5 Å, and to H within 2.45, 2.2 and 2.25, and H to O within 1.3.", "film's_making": "The film is modelled by 8 cubic, periodic and stoichiometric cells of 168 atoms, with no surface and no hydrogen of their own. A learned potential cooled each from a melt, at 10 K/ps from 1,900 to 700 K, in a swollen box that it then released, which left it less dense, with wider voids. r²SCAN relaxed the cells to zero pressure, though a cube keeps a shear stress of about 1 GPa, and aged them: it put a vacancy (neutral, and +2) or a proton at each O, or a hydride beside each metal atom, relaxed, undid that and relaxed again, and kept any form that was over 0.04 eV lower with no O–O or metal–metal bond. A wider search can still find lower ones. A sputtered or ALD film isn't made so, and its structure may differ.", "known_errors": "At three sites in r²SCAN with a whole hole, a 3×3×3 mesh in place of the four k-points changed the cross-section by 1% on average, and moved the edge and peaks by at most 0.1 eV, though a faint peak can come or go. No larger cell was tried, and no second code has repeated a spectrum.", "lab_check": "Six measured peaks of crystalline β-Ga₂O₃, In₂O₃ and Mg(OH)₂ were compared with our nearest ones. On the scale that we had fixed beforehand, from the highest peaks of ZnO and MgO, r²SCAN's with a whole hole were 1.0 eV off on average, or 30% of the peaks' spacing, which misses our bar of 15%. That matched different peaks of MgO, so after seeing the spectra we set the scale here on ZnO alone. On it the miss is 0.5 eV (15%) with a whole hole in either functional, which is no fresh test. Half a hole does as well on the oxides, but gives no separate first peak in the hydroxide. The heights weren't checked, and we found no measured spectrum of a film like these or of a defect.", "series": "O K edges: oxygen vacancies in amorphous InGaZnO₄ of low density (4.75 g/cm³)", "cell": {"name": "cell 1, site 149", "atoms_with_no_defect": "In24 Ga24 Zn24 O96", "side_Å": 13.92, "film's_density_g/cm³": 4.75}, "charge": "+2", "metals_about_the_vacant_site_in_the_perfect_film": "In2Zn", "atoms_within_4_Å_of_the_defect_or_described_below,_by_their_numbers_in_this_cell,_xyz_in_Å": "the vacant site: 0.00 0.00 0.00; In 1: 0.49 -0.54 -2.06; Zn 51: 0.07 2.12 -0.81; O 84: -1.66 1.67 -0.22; In 17: -1.64 -1.75 0.26; O 152: -0.05 -2.23 -1.07; O 81: 1.43 1.32 -1.92; O 113: -2.95 -0.50 -0.92; O 133: -2.37 -0.73 1.92; Ga 39: -2.32 1.07 -1.94; O 145: -1.37 -0.25 -3.01; O 125: -0.26 -3.00 1.48; In 6: -3.20 1.01 1.12; O 160: -1.24 2.53 -2.70; O 111: 2.14 -1.12 -3.06", "about_this_form": ["The perfect film here is a lower form of the cell, to which the search for this defect led.", "The film doesn't go back once this defect is undone, so its changes include a lasting rearrangement."], "O": "atom 81", "is": "the most changed O within 4 Å", "neighbours_(and_how_many_O_each_metal_has)": "Zn at 1.92 Å (4 O), In at 2.09 Å (4 O), In at 2.45 Å (6 O), In at 2.48 Å (5 O)", "from_the_defect_Å": 2.73, "in_the_perfect_film": "In at 2.16 Å (5 O), Zn at 2.18 Å (4 O), In at 2.24 Å (5 O), In at 2.26 Å (6 O)", "moved_from_there_Å": 0.35, "initial-state_shift_in_r²SCAN_eV": 0.36, "of_which_the_change_from_the_perfect_film_eV": 0.95, "absorption_in_the_perfect_film": {"cross-section_in_Mb_at_every_0.5_eV_from_528_eV": {"r²SCAN, whole hole": "0.00 0.00 0.00 0.01 0.03 0.10 0.23 0.50 0.86 0.98 0.85 0.68 0.62 0.60 0.53 0.51 0.53 0.62 0.80 0.95 0.97 0.86 0.72 0.58 0.49 0.47 0.44 0.39 0.34 0.31 0.31 0.34 0.38 0.38 0.35 0.33 0.32 0.30 0.29 0.30 0.31", "r²SCAN, half a hole": "0.00 0.00 0.00 0.02 0.07 0.14 0.26 0.51 0.82 0.98 0.92 0.82 0.77 0.67 0.60 0.57 0.58 0.69 0.86 1.06 1.17 1.12 0.94 0.78 0.72 0.68 0.59 0.48 0.41 0.39 0.42 0.44 0.45 0.41 0.40 0.38 0.36 0.34 0.34 0.34 0.34", "LAK, whole hole": "0.00 0.00 0.00 0.01 0.04 0.12 0.27 0.54 0.83 0.92 0.82 0.68 0.64 0.58 0.51 0.48 0.49 0.63 0.82 0.92 0.88 0.79 0.67 0.55 0.48 0.46 0.43 0.37 0.33 0.31 0.32 0.36 0.39 0.38 0.34 0.32 0.30 0.29 0.29 0.29 0.29"}, "peaks_in_eV_(and_Mb)": {"r²SCAN, whole hole": "532.4 (0.99), 537.8 (0.98), 544.3 (0.39)", "r²SCAN, half a hole": "532.6 (0.98), 538.1 (1.18), 543.7 (0.45)", "LAK, whole hole": "532.4 (0.92), 537.5 (0.92), 544.1 (0.39)"}, "edge_eV": {"r²SCAN, whole hole": 531.04, "r²SCAN, half a hole": 530.98, "LAK, whole hole": 530.96}, "mean_energy_eV": {"r²SCAN, whole hole": 538.02, "r²SCAN, half a hole": 538.2, "LAK, whole hole": 537.99}}, "absorption_with_the_defect": {"cross-section_in_Mb_at_every_0.5_eV_from_528_eV": {"r²SCAN, whole hole": "0.00 0.00 0.00 0.07 0.31 0.38 0.31 0.45 0.65 0.93 0.89 0.69 0.57 0.52 0.57 0.61 0.62 0.57 0.55 0.61 0.68 0.69 0.67 0.57 0.45 0.38 0.36 0.36 0.40 0.44 0.43 0.40 0.40 0.40 0.40 0.40 0.37 0.37 0.37 0.35 0.34", "r²SCAN, half a hole": "0.00 0.00 0.01 0.07 0.27 0.39 0.43 0.48 0.75 1.01 0.98 0.88 0.72 0.66 0.67 0.70 0.70 0.65 0.67 0.76 0.82 0.87 0.85 0.70 0.55 0.48 0.44 0.46 0.51 0.51 0.48 0.47 0.46 0.47 0.48 0.46 0.44 0.42 0.40 0.38 0.38", "LAK, whole hole": "0.00 0.00 0.02 0.15 0.37 0.30 0.30 0.46 0.72 0.91 0.76 0.63 0.58 0.56 0.58 0.58 0.58 0.53 0.53 0.60 0.65 0.67 0.66 0.54 0.41 0.37 0.37 0.37 0.40 0.41 0.40 0.39 0.38 0.38 0.40 0.39 0.37 0.37 0.35 0.33 0.33"}, "peaks_in_eV_(and_Mb)": {"r²SCAN, whole hole": "530.3 (0.40), 532.7 (0.96), 535.9 (0.62), 538.4 (0.69), 542.6 (0.44)", "r²SCAN, half a hole": "532.6 (1.02), 535.7 (0.71), 538.7 (0.88), 542.2 (0.51)", "LAK, whole hole": "530.1 (0.38), 532.5 (0.91), 538.7 (0.68), 542.4 (0.41)"}, "edge_eV": {"r²SCAN, whole hole": 529.89, "r²SCAN, half a hole": 529.96, "LAK, whole hole": 529.71}, "mean_energy_eV": {"r²SCAN, whole hole": 538.09, "r²SCAN, half a hole": 538.13, "LAK, whole hole": 538.02}}, "change_from_the_perfect_film_eV": {"edge": {"r²SCAN, whole hole": -1.16, "r²SCAN, half a hole": -1.02, "LAK, whole hole": -1.25}, "mean energy": {"r²SCAN, whole hole": 0.06, "r²SCAN, half a hole": -0.08, "LAK, whole hole": 0.03}}, "run_times": ["r²SCAN ground state, with core levels and field gradients, in VASP, 2 runs (167 to 168 atoms): 727 to 1,046 s each on 16 vCPUs (AMD EPYC, Intel Xeon).", "r²SCAN single point with a core hole, and its absorption at that density, in VASP, 2 runs (167 to 168 atoms): 2,407 to 2,876 s each on 16 vCPUs (AMD EPYC, Intel Xeon).", "r²SCAN single point with half a core hole, and its absorption at that density, in VASP, 2 runs (167 to 168 atoms): 2,864 to 2,927 s each on 16 vCPUs (AMD EPYC).", "LAK single point with a core hole, and its absorption at that density, in VASP, 2 runs (167 to 168 atoms): 2,743 to 4,218 s each on 16 vCPUs (AMD EPYC, Intel Xeon).", "LAK ground state, with core levels and field gradients, in VASP, 2 runs (167 to 168 atoms): 717 to 879 s each on 16 vCPUs (AMD EPYC, Intel Xeon)."]}